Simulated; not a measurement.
{"formula": "Li2HfF6", "space_group": "P-31m", "property": "large polarons", "method": {"name": "r²SCAN, by Fröhlich's model and Feynman's solution of it, from the band masses, the Born charges and the vibrations at Γ", "program": "dft", "known_error": "In our tests on six simple semiconductors and halides, the electrons' coupling lay within 20% of the value that follows from measurements in five (listed by Devreese, arXiv:cond-mat/0004497) and was half of it in CuCl (whose measured phonon we took from memory), and holes, edges of d or f bands and compounds of Pb, Bi or Po weren't tested."}, "notes": ["Spin–orbit coupling is left out. Where an edge is made of the levels of Hf, other than s levels, it can change that carrier's mass severalfold, and the other values change with the mass.", "Masses are in electron masses, at the polar phonons' energy from each band edge, and α is the Fröhlich coupling. The model leaves out short-range forces, which can trap a carrier whatever its α.", "The remaining notes are on the crystal's structure and ground state.", "The gap of a halide in r²SCAN is typically 25 to 35% too narrow, by our tests."], "caution": "The crystal's structure or ground state is in some doubt; see the notes after the results.", "values": {"electron_frohlich_coupling": 11.4, "electron_polaron_binding_meV": null, "electron_polaron_mass_m_e": null, "hole_frohlich_coupling": 10.8, "hole_polaron_binding_meV": null, "hole_polaron_mass_m_e": null, "mean_longitudinal_polar_phonon_meV": 64}, "structure": {"cell": {"a": 4.942, "c": 4.62}, "sites": [["Li", "2c", "1/3", "2/3", 0], ["Hf", "1b", 0, 0, 0.5], ["F", "6k", 0.3293, 0, 0.2442]], "relaxed_in": "r²SCAN", "starting_structure": "a measured one from the Crystallography Open Database"}, "ground_state": {"method": "r²SCAN", "program": "dft", "energy_above_hull_meV_per_atom": 0, "magnetic_order": "none"}, "notes_on_the_results": {"notes": ["ε∞ is 2.23 and ε₀ is 8.52, and 1/ε∞ − 1/ε₀, as a mean over directions, is 0.331. The longitudinal polar modes that screen most lie between 25 and 75 meV. One mean stands for them only roughly.", "Electrons, at M: the conductivity mass is 6.4, and α uses ⟨√m⟩² = 5.4. Summed over the polar modes, α is 11.38, and with a mean phonon of 64 meV the length √(ħ/2mω) is 3.3 Å. The polaron is bound by 1060 meV, and its mass is 1700. With the band's anisotropy, the coupling adds to the polaron's mass, to first order, as α = 13.04 would in a round band. By direction and band, the masses run from about 2.6 to 12 or more, so one mass stands for them only roughly. The polaron's binding and mass count as no value, since so strongly coupled a carrier may well trap itself and hop, which a large polaron's model doesn't describe. Many carriers would lie further from the edge than the band was followed, so the conductivity mass and the polaron's mass are rough.", "Holes, at Γ: the conductivity mass is 5.4, and α uses ⟨√m⟩² = 4.9. Summed over the polar modes, α is 10.76, and with a mean phonon of 64 meV the length √(ħ/2mω) is 3.5 Å. The polaron is bound by 966 meV, and its mass is 1400. With the band's anisotropy, the coupling adds to the polaron's mass, to first order, as α = 15.05 would in a round band. By direction and band, the masses run from about 0.79 to 12 or more, so one mass stands for them only roughly. The polaron's binding and mass count as no value, since so strongly coupled a carrier may well trap itself and hop, which a large polaron's model doesn't describe. Many carriers would lie further from the edge than the band was followed, so the conductivity mass and the polaron's mass are rough. Another valley at A, 0.06 eV further from the gap, is left out.", "Each band within 0.12 eV of an edge is calculated out to 0.4 Å⁻¹ from it, and interpolated smoothly between the calculated directions. The conductivity mass is from the carriers' mean squared speed in those bands, by Boltzmann's weights. Their kT is set to two fifths of the phonons' energy, so that a parabolic band's current would be carried at that energy.", "For the coupling and the range of masses, a band is taken as a parabola in each direction, which understates α and the polaron's mass where it flattens further out. Where it doesn't reach the phonons' energy, the parabola is fitted where it comes nearest to that, and is rough. In the coupling, a split-off band counts by its Boltzmann factor at 300 K, or is left out if it's over 0.04 eV away and flat in some direction. A polaron's mass is the conductivity mass times the factor that Feynman's whole solution gives for the ellipsoid that best fits its band.", "The remaining notes are on the crystal's structure and ground state.", "Learned potentials relaxed some other structures of this formula and put them higher, and DFT didn't calculate them, so one may still be lower."]}, "run_times": {"this_property": ["r²SCAN DFPT Γ-point phonons, permittivity and Born charges with their ground state (9 atoms, 5×5×5 k-mesh, further k-points of its own for the field's response): 13 s on 16 vCPUs (Intel Xeon).", "r²SCAN single point with band energies, 5 runs (9 atoms, 5×5×5 k-mesh): from 6 s (bands at 33 k-points) to 9 s (bands at 98 k-points) on 4 vCPUs (AMD EPYC), summing to 37 s.", "Together these used 5.9 vCPU-minutes."]}}